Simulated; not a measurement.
{"formula": "EuO", "space_group": "Fm-3m", "property": "relaxed structure and formation energy", "method": {"name": "r²SCAN", "program": "dft", "known_error": "On oxides and halides in our tests, it missed measured formation enthalpies by 0.07 eV per atom and volumes by 1% on average. Its competing phases and elements may have used one too. Put on one zero, their energies agreed within 0.13 meV per atom in nine of ten, but about one magnetic run in fifty ended in another state."}, "notes": ["A learned potential took the relaxation's first steps, and DFT finished it. No distortion of lower symmetry was looked for, except any that an order of spins or orbitals brings, so the crystal may be unstable against one.", "The hull is built from a list of measured and predicted phases of these elements, in the same method. Most of those were relaxed by a learned potential and then loosely by DFT, which in a few left the potential's cell as it was.", "The states at the Fermi level are averaged over about 0.1 eV.", "r²SCAN can make the volume of a compound of divalent Eu 5% too small.", "Going by its formulas, the lowest mixture of competing phases holds more trivalent Eu than the crystal does. r²SCAN binds that ion too weakly, and so puts the crystal too low against that mixture, by up to about 90 meV per atom.", "r²SCAN can choose the wrong magnetic order in a metal."], "caution": "Some of these results are doubtful; see the notes after them.", "structure": {"cell": {"a": 5.047}, "sites": [["Eu", "4a", 0, 0, 0], ["O", "4b", 0.5, 0.5, 0.5]], "relaxed_in": "r²SCAN", "before_relaxation": {"source": "a measured one from the Crystallography Open Database", "space_group": "Fm-3m", "cell": {"a": 5.144}, "sites": [["Eu", "4a", 0, 0, 0], ["O", "4b", 0.5, 0.5, 0.5]]}}, "values": {"formation_energy_eV_per_atom": -3.03, "energy_above_hull_meV_per_atom": 0, "cohesive_energy_eV_per_atom": 5.54, "band_gap_eV": 0.0, "states_at_fermi_level_per_eV_per_atom": 0.47, "unenhanced_sommerfeld_coefficient_mJ_per_K2_per_mol_of_atoms": 1.1, "density_g_per_cm3": 8.68, "volume_Å3_per_atom": 16.07, "magnetic_order": "ferromagnetic", "kind_of_order_is_decided_in_this_method": true, "net_moment_μB_per_formula_unit": 6.98, "dimensions_of_bonding": 3, "is_polar": false, "nearest_neighbours_Å": {"Eu–O": 2.52}, "neighbours": {"Eu": "6 O at 2.52 Å [EuO₆ octahedron]", "O": "6 Eu at 2.52 Å"}, "shortest_distances_of_other_pairs_Å": {"Eu–Eu": 3.57}, "lowest_mixture_of_other_formulas": [{"formula": "Eu6O7", "space_group": "C2/m", "share_of_atoms": 0.929, "formation_energy_eV_per_atom": -3.15, "structure_is_from": "our own calculations"}, {"formula": "Eu", "share_of_atoms": 0.071}], "energy_above_that_mixture_meV_per_atom": -105}, "measured": ["Measured at an unlisted temperature: a = 5.144 Å (Wyckoff, Crystal Structures, volume 1, 1963; COD 9008633). The relaxed volume is 5.5% smaller.", "The measured band gap is 0.95 eV, extrapolated to 0 K, by optical absorption, taken here to be of the form with space group Fm-3m (quoted by An et al., arXiv:1012.4026, 2010).", "Another published value of the band gap is 1.12 eV, narrowing to 0.95 eV at 0 K, at 300 K, by optical absorption, taken here to be of the form with space group Fm-3m (quoted by An et al., arXiv:1012.4026, 2010).", "The measured magnetic order is ferromagnetic, by inelastic neutron scattering, at low temperature (quoted by Achleitner, arXiv:1103.1831, 2011).", "The measured net moment is 7 μB per formula unit, at 5 K, by SQUID magnetometry, on a film (Sutarto et al., arXiv:0902.0330, 2009).", "The measured Curie temperature is 69.2 K, on a powder (Passell et al., Physical Review B, 1976).", "The measured Weiss temperature is 76 K (quoted by Zeuner et al., Journal of the American Chemical Society, 2009).", "The measured bulk modulus is 92 ± 6 GPa, at 78 K, from the elastic constants, on a single crystal (Shapira and Reed, Journal of Applied Physics, 1969).", "Another published value of the bulk modulus is 118 GPa, with a pressure derivative of 2.2 (quoted by Wan et al., arXiv:1003.2039, 2010).", "The measured Debye temperature is 350 K, from the elastic constants, on a single crystal (Shapira and Reed, Journal of Applied Physics, 1969).", "The measured pressure of the first change of structure is about 44 GPa, to the CsCl type, complete by 59 GPa, by x-ray diffraction, on a polycrystal (Souza-Neto et al., arXiv:1204.3003, 2012).", "The measured standard entropy is 41.8 J/(K·mol of atoms), at 298 K (assessed by Konings et al., Journal of Physical and Chemical Reference Data, 2014).", "The measured highest infrared-active phonon that isn't an LO mode is about 199 cm⁻¹, by infrared reflectivity, on a crystal (quoted by Kashir et al., arXiv:1905.11051, 2019).", "The measured static permittivity is about 24, by infrared reflectivity, on a crystal (quoted by Kashir et al., arXiv:1905.11051, 2019).", "The measured electronic permittivity is 4.5 (quoted by Riley et al., Nature Communications, 2018).", "The measured elastic constants are C₁₁ = 192 GPa, C₁₂ = 42.5 ± 8.5 GPa and C₄₄ = 54.2 GPa, at 78 K, by ultrasound, on a single crystal (Shapira and Reed, Journal of Applied Physics, 1969). In a magnet, the spins and their domains can soften a measured modulus.", "A measured gap includes the effects of vibrations and of spin–orbit coupling, which usually narrow it, and an optical one is lower again by the exciton's binding. Where the gap is indirect, a value that isn't said to be direct or indirect may be the lowest direct gap.", "A real order can be non-collinear, or repeat over a longer distance than any of the few arrangements that are calculated.", "A measured moment includes the orbital part, which a calculation without spin–orbit coupling leaves out.", "Measured: density 8.16 g/cm³.", "Measured: density 8122 kg/m³ (B1 (NaCl)).", "Measured: formation enthalpy -145.2 kcal/mol, or -3.148 eV/atom (298 K, corrected for assumed Eu2O3 content of EuO1.02 sample, aqueous solution calorimetry).", "Measured: formation enthalpy -592 kJ/mol (298 K).", "Measured: formation enthalpy -590 kJ/mol.", "Measured: optical gap 1.11 eV (298 K, optical absorption).", "Measured: optical gap 1.11 eV (rock-salt, 300 K).", "Measured: saturation moment per atom 3.4 μB (rock-salt).", "Measured: saturation moment per atom 3.45 μB.", "Measured: saturation moment per atom 3.38 μB (NaCl type, 4.2 K, magnetization).", "Measured: volume 17.01 Å³/atom (diffraction)."], "notes_on_the_results": {"notes": ["Its volume ends 6% smaller than in the measured structure from which it began, which is beyond the usual error.", "The formation energy is relative to distorted bcc Eu (antiferromagnetic in r²SCAN) and O₂ molecules.", "Another structure of this formula, one built by analogy with a form of BaO, in space group P6_3/mmc, lies 40 meV per atom above the crystal.", "The relaxed crystal is itself among the listed phases, one from the Materials Project, and the Materials Project or the COD lists a sample in its space group.", "It has no gap, as the valence and conduction bands overlap, by at least 0.29 eV. r²SCAN puts europium's filled 4f states too high, which often closes a gap, and then makes its magnetic order unreliable. In that functional the crystal's electrons nearly fill whole bands, so the real one may well be a semiconductor."]}, "run_times": {"relaxation_and_ground_state": ["r²SCAN single point, 8 runs (spin-polarised): from 4 s (2 atoms, 7×7×7 k-mesh) to 13 s (8 atoms, 256 k-points, light settings) on 4 vCPUs, summing to 60 s.", "r²SCAN single point (8 atoms, 2,000 k-points, spin-polarised): 12 s on 16 vCPUs (Intel Xeon).", "r²SCAN relaxation, 4 runs (spin-polarised): from 7 s (2 atoms, 14×14×14 k-mesh, 4 steps) to 40 s (2 atoms, 20×20×20 k-mesh, 4 steps) on 4 vCPUs, summing to 85 s.", "r²SCAN relaxation, 2 runs (spin-polarised): 8 s (8 atoms, 432 k-points, 5 steps) and 12 s (4 atoms, 3,042 k-points, 4 steps) on 16 vCPUs.", "r²SCAN single point with band energies, 2 runs (2 atoms, 20×20×20 k-mesh, spin-polarised): 12 s (bands at 3 k-points) and 19 s (bands at 199 k-points) on 4 vCPUs (Intel Xeon).", "Together these used 20 vCPU-minutes."]}}